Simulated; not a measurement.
{"formula": "Cu3WO6", "space_group": "Pa-3", "property": "Bader charges", "method": {"name": "r²SCAN+U (U = 3 eV on Cu and 3 eV on W), with Bader's analysis of the density", "program": "our DFT code", "known_error": "In our tests on over 100 crystals, our DFT code's and VASP's mean charges of an element differed by 0.01 e in the median, and by about 0.3 e at most, in perchlorates, where our DFT code's match a calculation with all the electrons."}, "notes": ["Sites are numbered by element in the order of the structure's list, and are given only where an element's atoms differ by 0.05 e or more.", "A Bader charge is not an oxidation state: in a salt it's usually smaller, and in an alloy it also counts how the atoms share the space.", "Our own script averages the atoms' charges, and gives any maximum of the density on a bond between two like atoms of a non-metal or metalloid to those atoms.", "The values leave out spin–orbit coupling.", "The remaining notes are on the crystal's structure and ground state.", "In our tests on ten oxides and oxychlorides of divalent Cu, the gap in r²SCAN with a U missed measured ones by 0.4 eV on average, and was from 1.0 too narrow to 0.4 too wide.", "r²SCAN+U can choose the wrong magnetic order, or give one to a crystal that really has none."], "values": {"mean_charges_e": {"Cu": 1.25, "W": 3.14, "O": -1.15}, "charges_of_unlike_sites_e": {"O1": -1.11, "O2": -1.18}, "mean_basin_volumes_Å3": {"Cu": 10.6, "W": 8.8, "O": 12.4}}, "structure": {"cell": {"a": 9.799}, "sites": [["Cu", "24d", 0.0965, 0.2495, 0.8598], ["W", "8c", 0.3834, 0.3834, 0.3834], ["O", "24d", 0.0383, 0.1949, 0.5565], ["O", "24d", 0.09, 0.7192, 0.697]], "relaxed_in": "r²SCAN+U (U = 3 eV on Cu and 3 eV on W)", "starting_structure": "a measured one from the Crystallography Open Database"}, "ground_state": {"method": "r²SCAN+U", "program": "our DFT code", "energy_above_hull_meV_per_atom": 21, "magnetic_order": "antiferromagnetic"}, "notes_on_the_results": {"notes": ["The basins leave out 2% of the cell, where the density is under 0.001 electrons per bohr³."]}, "run_times": {"this_property": ["Our DFT code, r²SCAN+U single point with Bader charges (80 atoms, 54 k-points, spin-polarised): 5.2 min on 16 vCPUs (AMD EPYC)."]}}